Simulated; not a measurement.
{"formula": "Ca4InSi3", "space_group": "Pmm2", "property": "relaxed structure and formation energy", "method": {"name": "r²SCAN", "program": "dft", "known_error": "On alloys and other crystals with few anions or none in our tests, it missed measured formation enthalpies by 0.05 eV per atom and volumes by 1.5% on average. Its competing phases and elements may have used any of our builds. Put on one zero, their energies agreed within 0.13 meV per atom in nine of ten, but about one magnetic run in fifty ended in another state."}, "notes": ["A learned potential took the relaxation's first steps, and DFT finished it. No distortion of lower symmetry was looked for, except any that an order of spins or orbitals brings, so the crystal may be unstable against one.", "The hull is built from a list of measured and predicted phases of these elements, in the same method. Most of those were relaxed by a learned potential and then loosely by DFT, which in a few left the potential's cell as it was.", "The states at the Fermi level are averaged over about 0.1 eV.", "A label such as Ca1 counts that element's sites, in the structure's order.", "The formation energy is relative to fcc Ca, tetragonal In and diamond Si.", "Our list of phases has no other structure of this formula, so none was compared."], "structure": {"cell": {"a": 4.109, "b": 4.553, "c": 10.951}, "sites": [["Ca", "1a", 0, 0, 0], ["Ca", "1b", 0, 0.5, 0.4819], ["Ca", "1c", 0.5, 0, 0.264], ["Ca", "1d", 0.5, 0.5, 0.7719], ["In", "1a", 0, 0, 0.6992], ["Si", "1b", 0, 0.5, 0.1945], ["Si", "1c", 0.5, 0, 0.5455], ["Si", "1d", 0.5, 0.5, 0.0644]], "relaxed_in": "r²SCAN", "before_relaxation": {"source": "a guess, made by putting other elements into a known structure and scaling its cell", "space_group": "Pmm2", "cell": {"a": 4.063, "b": 4.569, "c": 10.954}, "sites": [["Ca", "1a", 0, 0, 0], ["Ca", "1b", 0, 0.5, 0.4952], ["Ca", "1c", 0.5, 0, 0.2748], ["Ca", "1d", 0.5, 0.5, 0.7757], ["In", "1a", 0, 0, 0.7046], ["Si", "1b", 0, 0.5, 0.2027], ["Si", "1c", 0.5, 0, 0.565], ["Si", "1d", 0.5, 0.5, 0.0707]]}}, "values": {"formation_energy_eV_per_atom": -0.571, "energy_above_hull_meV_per_atom": 32, "cohesive_energy_eV_per_atom": 3.66, "band_gap_eV": 0.0, "states_at_fermi_level_per_eV_per_atom": 0.18, "unenhanced_sommerfeld_coefficient_mJ_per_K2_per_mol_of_atoms": 0.43, "density_g_per_cm3": 2.91, "volume_Å3_per_atom": 25.61, "magnetic_order": "none", "dimensions_of_bonding": 3, "is_polar": true, "nearest_neighbours_Å": {"Si–Si": 2.5, "In–Si": 2.66, "Ca–Si": 3.08, "Ca–In": 3.17}, "neighbours": {"Ca1": "6 Si (2 at 3.12 and 4 at 3.15 Å), 1 In at 3.29 Å and 6 Ca (2 at 3.55 and 4 at 3.96 Å)", "Ca2": "5 Si (4 at 3.14 and 1 at 3.15 Å), 2 In at 3.29 Å and 6 Ca (2 at 3.78 and 4 at 3.89 Å)", "Ca3": "7 Si (1 at 3.08 and 6 at 3.16 Å) and 6 Ca (2 at 3.55 and 4 at 3.89 Å)", "Ca4": "4 In at 3.17 Å, 3 Si (1 at 3.20 and 2 at 3.37 Å) and 6 Ca (2 at 3.78 and 4 at 3.96 Å)", "In": "2 Si at 2.66 Å (101° apart) and 7 Ca (4 at 3.17 and 3 at 3.29 Å)", "Si1 and Si3": "2 Si at 2.50 Å (110° apart) and 7 Ca at 3.12 to 3.20 Å", "Si2": "2 In at 2.66 Å (101° apart) and 7 Ca (1 at 3.08, 4 at 3.14 and 2 at 3.37 Å)"}, "lowest_mixture_of_other_formulas": [{"formula": "CaSi", "space_group": "Cmcm", "share_of_atoms": 0.75, "formation_energy_eV_per_atom": -0.609, "structure_is_from": "the Materials Project"}, {"formula": "CaIn", "space_group": "I4/mmm", "share_of_atoms": 0.25, "formation_energy_eV_per_atom": -0.586, "structure_is_from": "the Materials Project"}], "energy_above_that_mixture_meV_per_atom": 32}, "notes_on_the_results": {"notes": ["No moments survive from a start with parallel spins."]}, "run_times": {"relaxation_and_ground_state": ["The learned potential PET-MAD, first guess at the structure, which DFT may not use (8 atoms): 15 s on 4 vCPUs (AMD EPYC).", "r²SCAN single point, 4 runs (8 atoms): from 10 s (168 k-points, light settings) to 28 s (432 k-points) on 4 vCPUs (AMD EPYC), summing to 73 s.", "r²SCAN relaxation (8 atoms, 192 k-points, 6 steps): 12 s on 16 vCPUs (AMD EPYC).", "r²SCAN single point with band energies (8 atoms, 240 k-points, bands at 219 k-points): 11 s on 16 vCPUs (AMD EPYC).", "Together these used 12 vCPU-minutes."]}}